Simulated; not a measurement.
{"step": "Ti(CH3)Cl2* → TiCl2* + CH3*", "face": "C54-TiSi₂(111)", "about": "Part of a network of reactions for the thermal atomic layer deposition of TiSi2 on itself. The slab was cut from the crystal at rev-vdW-DF2's lattice (a = 4.805, b = 8.267, c = 8.541 Å), and is 6.9 Å thick, with its lowest 42% of atoms held and Si outermost. In rev-vdW-DF2 it had the lowest surface energy of 26 endings of 9 low-index faces that aren't polar, each in its smallest cell, at chemical potentials midway between those of the film's equilibria with its two neighbouring solids. In rev-vdW-DF2's tests of this slab with Cl, CO and an adatom, a finer k-mesh than the energies' moved an energy of adsorption by up to 0.01 eV (1.1%), a wider cell (where the site was the same) by 0.006 eV (0.5%), and more held layers by 0.04 eV (3.5%), where the percentages are of those energies' mean size. The film is taken to be this form of the crystal, though it may grow in another, or be amorphous.", "method": "Plane-wave PAW DFT in our DFT code. rev-vdW-DF2 made the structures and vibrations, from starts that learned potentials proposed, and r²SCAN+rVV10, optB88-vdW and RPBE are single points on those structures. optB88-vdW is close kin to rev-vdW-DF2, so their agreement shows little, and RPBE has no dispersion, so it binds large fragments too weakly. A star marks what is adsorbed. Each fragment is alone in its cell on a clean face, where a film that grows is crowded and rough. Energies are electronic, with no zero-point energy unless they say so. The slab is Ti24Si48, with its lowest 30 atoms held, in a cell of 1.36 nm² by 22.5 Å, with a dipole correction. Its k-mesh is 2×2 shifted for structures and 3×3 for energies, which are extrapolated from a Gaussian smearing of 0.2 eV. Each energy had a search for lower electronic states. rev-vdW-DF2's also tested for a magnet, and the other methods have spin only where it found one. Wavenumbers are with the slab held still, so by the reduced mass the stretch of a bond to one of its atoms is too low, by up to about half where that atom is much the lighter. Reactants and products are each at their lowest found, and apart, from runs that aren't among those timed here. Atoms count as bonded within 1.22 times the sum of their covalent radii plus 0.1 Å, and hollows of different stacking aren't told apart.", "search": "The learned potential PET-MAD began 18 scans and 40 guesses with the bonds half made, and refined the lowest, which it also tried at 24 other places. Another learned potential climbed from 32 copies of the lowest tops. DFT tried 3 of the lowest paths, and a lower one may exist. Moves between sites and conformers are taken to be faster than the step. One calculator jumped between all these structures, which is the likely cause of any warning on its trajectory's energy.", "known_errors": ["Against 15 barriers of small molecules on Ru, Rh, Ir and NiAl, derived from measurements (three are those of functionals that match molecular beams, one of them RPBE), the mean absolute error was 0.41 eV (46% of the mean size) in rev-vdW-DF2, 0.50 (55%) in r²SCAN+rVV10, 0.35 (39%) in optB88-vdW and 0.16 (18%) in RPBE. On average rev-vdW-DF2 put the 7 from the gas 0.56 eV (77%) too low, the 5 splittings on the surface 0.29 eV (31%) too low and the 3 recombinations 0.28 eV (22%) too high. In rev-vdW-DF2, 29 differences between them of over 0.2 eV (0.87 on average) were 58% off, and 86% had the right sign. So rev-vdW-DF2 missed our pass mark (0.2 eV and 25%, with differences under 50% off and 85% right in sign). RPBE met it. Trends between faces are barely tested. No measured case had a halogen, a precursor or a large ligand, or was on Mo or a silicide.", "In all 26 whole reactions that were checked against tabulated enthalpies (of metal halides, carbonyls and RuO₄), all four methods put the way from the gaseous precursor to the film too far uphill, by a mean 1.6 to 1.9 eV a molecule (47% to 57% of the mean size). Their spread doesn't show this error, and how it's shared among the steps is unknown.", "A random 162 steps were searched again on PET-MAD alone, about three times as hard and from another seed. In rev-vdW-DF2 its top was over 0.1 eV lower (about 14% of a typical barrier) in 24, and that much higher in 11. Only 10 of the lower ones were converged saddles that lead to the products, and those were at most 0.5 eV lower.", "As a test of the program alone, VASP made r²SCAN+rVV10 single points on the same structures for 1099 steps of smaller fragments without spin. Its barriers differed from our DFT code's by a mean 0.004 eV (0.6% of their mean size), and by at most 0.03."], "outcome": "The top is a saddle that was converged on DFT's forces, with a negative curvature along its mode. DFT relaxations from its two sides gave the structures before and after it. Those could stop at 0.05 eV/Å, so either may be a shelf and no true minimum.", "top_above_the_reactants_eV": {"rev-vdW-DF2": 0.06, "r²SCAN+rVV10": -0.05, "optB88-vdW": -0.06, "RPBE": -0.36, "range": "0.42 eV, 317% of their mean size (0.12 eV without RPBE)"}, "reaction_energy_eV": {"rev-vdW-DF2": -0.49, "r²SCAN+rVV10": -0.56, "optB88-vdW": -0.49, "RPBE": -0.68, "range": "0.19 eV, 34% of their mean size (0.07 eV without RPBE)", "signs": "agree"}, "rates": {"about": "By transition-state theory, at kT/h over the highest in free energy of the top and the two sides, with no tunnelling, diffusion or count of equivalent paths. Where two fragments meet, a constant is per site, and is to be multiplied by both coverages. The adsorbate's atoms vibrate harmonically on a rigid slab, with imaginary modes and those under 50 cm⁻¹ raised to that, which understates the entropy of what is loosely bound.", "°C": [200, 300, 400], "forward": {"rev-vdW-DF2_zero_point_change_to_the_top_eV": 0.0, "rev-vdW-DF2_prefactor_over_the_top_at_300_°C_per_s": "2.7e+13", "log10_rate_constant_per_s": {"rev-vdW-DF2": [12.8, 12.9, 13.0], "r²SCAN+rVV10": [13.0, 13.1, 13.1], "optB88-vdW": [13.0, 13.1, 13.1], "RPBE": [13.0, 13.1, 13.1], "range": [0.2, 0.2, 0.1], "range_without_RPBE": [0.2, 0.2, 0.1]}}, "backward": {"rev-vdW-DF2_zero_point_change_to_the_top_eV": 0.0, "rev-vdW-DF2_prefactor_over_the_top_at_300_°C_per_s": "9.4e+12", "log10_rate_constant_per_s": {"rev-vdW-DF2": [7.1, 8.1, 8.9], "r²SCAN+rVV10": [6.6, 7.7, 8.5], "optB88-vdW": [7.3, 8.3, 9.0], "RPBE": [5.3, 6.6, 7.6], "range": [2.0, 1.7, 1.4], "range_without_RPBE": [0.7, 0.6, 0.5]}}}, "in_rev-vdW-DF2": {"apart": {"Ti(CH3)Cl2*": "Ti to 4 Si and 2 Ti; C to 1 Si; Cl to 1 Ti", "TiCl2*": "Ti to 4 Si and 2 Ti; Cl to 1 Ti", "CH3*": "C to 1 Si"}, "along_the_path": {"before": {"eV_against_the_top_on_the_structures_mesh": -0.06, "parting_Ti1–C2_Å": 2.52, "bonded": "Ti to 2 Si and 1 Ti; C to 1 Si"}, "top": {"eV_against_the_top_on_the_structures_mesh": 0.0, "parting_Ti1–C2_Å": 3.11, "bonded": "Ti to 2 Si and 1 Ti; C to 1 Si"}, "after": {"eV_against_the_top_on_the_structures_mesh": -0.08, "parting_Ti1–C2_Å": 3.72, "bonded": "Ti to 2 Si and 1 Ti; C to 1 Si"}}, "at_the_top": {"bonds_to_the_slab_Å": {"Ti1–Si(s)": [2.56, 2.87], "Ti1–Ti(s)": [2.63], "C2–Si(s)": [1.93]}, "own_bonds_Å": {"C2–H3": 1.1, "C2–H4": 1.1, "C2–H5": 1.1, "Ti1–Cl6": 2.24, "Ti1–Cl7": 2.23}, "bader_charge_e": -0.37, "bader_charges_e": {"Ti1": 1.42, "C2": -0.7, "H3": 0.02, "H4": 0.03, "H5": 0.04, "Cl6": -0.6, "Cl7": -0.59}, "work_function_eV": {"clean": 4.68, "with_it": 4.94}, "d_band_centre_of_the_bonded_atoms_when_clean_eV": 1.13, "moment_of_the_cell_μB": 0.54, "largest_move_of_a_slab_atom_Å": 0.38, "wavenumbers_cm-1": "59i 28 52 58 83 86 113 142 151 193 374 437 479 699 708 1207 1369 1404 2915 2986 3011", "structure_Å": "Ti1 0.00 0.00 1.53; C2 2.00 2.31 2.08; H3 1.15 2.20 2.77; H4 2.37 3.35 2.20; H5 2.80 1.62 2.37; Cl6 -1.58 1.20 2.56; Cl7 1.38 -1.29 2.72; Ti(s) 0.24 0.12 -1.08; Si(s) -1.36 -1.62 0.11; Si(s) 1.58 2.01 0.22"}}, "notes": ["In r²SCAN+rVV10, optB88-vdW, RPBE the top lies below the reactants or the products, so the barrier is only the rise to the higher of those."], "run_times": ["a search for a fragment's poses with the learned potential PET-MAD (79 atoms): 556 s on 16 vCPUs (AMD EPYC).", "a search for a step's saddles with the learned potential PET-MAD (79 atoms): 1,256 s on 16 vCPUs (AMD EPYC).", "rev-vdW-DF2 search for a saddle and its ends in our DFT code, with the learned potential PET-MAD choosing the steps (79 atoms): 758 s on 16 vCPUs (AMD EPYC).", "rev-vdW-DF2 relaxation of a slab in our DFT code (72 atoms): 25 s on 16 vCPUs (AMD EPYC).", "rev-vdW-DF2 single point on a slab in our DFT code, with a search for lower electronic states, 3 runs (72 to 79 atoms): 15 to 307 s each on 16 vCPUs (AMD EPYC).", "r²SCAN+rVV10 single point on a slab in our DFT code, with a search for lower electronic states, 2 runs (72 to 79 atoms): 68 to 405 s each on 16 vCPUs (AMD EPYC).", "optB88-vdW single point on a slab in our DFT code, with a search for lower electronic states, 2 runs (72 to 79 atoms): 23 to 162 s each on 16 vCPUs (AMD EPYC).", "RPBE single point on a slab in our DFT code, with a search for lower electronic states, 2 runs (72 to 79 atoms): 31 to 182 s each on 16 vCPUs (AMD EPYC).", "searches for saddles and their ends with a learned potential, and not DFT (79 atoms): 25 s on one shared H100.", "rev-vdW-DF2 force constants of an adsorbate by finite differences in our DFT code, 2 runs (79 atoms): 214 to 360 s each on 16 vCPUs (AMD EPYC)."]}